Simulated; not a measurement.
{"formula": "CuHg2BS4", "space_group": "I-4", "property": "electronic permittivity and Born charges", "method": {"name": "HSE06 perturbation theory, with the ions held, on the structure from r²SCAN", "program": "dft", "known_error": "In our tests of HSE06 on 19 crystals without moments, the electronic permittivity was typically 2% from the measured one, and at worst 35% too low."}, "notes": ["The structure's stability wasn't tested in HSE06.", "The values leave out spin–orbit coupling.", "The remaining notes are on the crystal's structure and ground state.", "r²SCAN puts Cu's and Ag's filled d levels too high, so such a compound's gap is typically 0.6 to 1.1 eV too narrow, and can close."], "caution": "Some of these results are doubtful; see the notes after them.", "structure": {"cell": {"a": 5.493, "c": 10.195}, "sites": [["Cu", "2a", 0, 0, 0], ["Hg", "2b", 0, 0, 0.5], ["Hg", "2c", 0, 0.5, 0.25], ["B", "2d", 0, 0.5, 0.75], ["S", "8g", 0.1786, 0.2794, 0.8638]], "relaxed_in": "r²SCAN", "starting_structure": "a calculated one from the Alexandria database"}, "values": {"electronic_permittivity": null, "refractive_index": null, "principal_refractive_indices": null, "birefringence": null, "reflectance_below_the_gap": null, "electronic_polarisability_Å3_per_formula_unit": null, "electronic_permittivity_tensor": null, "born_charges_e": null}, "ground_state": {"method": "r²SCAN", "program": "dft", "energy_above_hull_meV_per_atom": 34, "magnetic_order": "none"}, "notes_on_the_results": {"notes": ["The numbers that follow are only as calculated, and are too unsure to count as results. The response to a field didn't converge with the k-points of our usual mesh, nor with those of a finer one.", "Electronic permittivity ε∞, with the ions held: 8.15 in the plane of a and b and 7.10 along c, with a mean of 7.80. Well below the gap and above the vibrations, the mean gives a refractive index of 2.792, and the birefringence is 0.191, with the lower index for a field along c.", "Born charges in e, as means over directions: Cu +0.84, Hg1 +2.62, Hg2 +2.76 (principal values +1.99, +3.14 and +3.14), B +1.76 (principal values +1.55, +1.86 and +1.86), S −2.00 (principal values −2.79, −1.85 and −1.35).", "Where the gap without exact exchange is narrow or closed, as it is here, HSE06's electronic permittivity can be far off."]}, "run_times": {"this_property": ["HSE06 single point (8 atoms, 4×4×4 k-mesh): 18 s on 16 vCPUs (AMD EPYC).", "HSE06 DFPT permittivity and Born charges with their ground state (8 atoms, 4×4×4 k-mesh): 7.4 min on 16 vCPUs (AMD EPYC).", "HSE06 DFPT permittivity and Born charges with their ground state (8 atoms, 245 k-points): 70 min on 32 vCPUs (AMD EPYC).", "Together these used 39 vCPU-hours."]}}